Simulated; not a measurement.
{"series": "Binding of F⁻, to give Nb(V) with n × fluoride, at a net charge of +5 − n", "what_changes": "the number of ligands, n", "about": "These values are gathered from the members' own records, and the series may have further members that aren't given here. A pair of members is compared in the methods that have both. The methods disagree on it if two put it in opposite orders, each by more than any stated margin, and it's otherwise too close to tell if one is within that margin. Signs are counted likewise. A percentage is null where the mean size is within the margin. Agreement between methods doesn't show that they're right.", "quantities": [{"quantity": "log₁₀ K of binding, with 12 outer waters", "methods_and_checks": ["Single points in def2-TZVPD and SMD water, with any CCSD(T) in a local approximation (DLPNO) and near its basis limit, on B3LYP-D4's structures and vibrations of the lowest forms that a learned potential proposed, at 25 °C. Any CCSD(T) has ωB97M-V's outer waters. All methods share their arrangements, which scatter by about 6 kJ/mol a solute, so small differences between members may be chance. Against 553 binding constants that were measured, or follow from measured constants, ωB97M-V's values with 12 outer waters were 2.5 powers of ten off on average (50% of their mean size), with a mean error of +1.8. The other methods' average misses were: PBE0-D3(BJ) 3.3, r²SCAN-D4 2.9, CCSD(T) 2.5 (on 131). Between like-charged cases that differ only in the ion or the ligand, the 2741 changes were off by 67% of their measured mean size, and 92% of the 1754 of a power of ten or more had the right sign. Within one oxidation state, the 2708 changes were off by 67% of their measured mean size, and 92% of the 1736 of a power of ten or more had the right sign. The check of ωB97M-V, whose marks were 2 powers of ten, 50% and 85%, was missed."], "members": [{"member": "n = 6", "note": "[NbF₅(H₂O)₂] + F⁻ ⇌ [NbF₆(H₂O)]⁻ + H₂O.", "ωB97M-V": 5.2, "PBE0-D3(BJ)": 4.1, "r²SCAN-D4": 4.0}, {"member": "n = 7", "note": "[NbF₆(H₂O)]⁻ + F⁻ ⇌ [NbF₇]²⁻ + H₂O.", "ωB97M-V": 2.5, "PBE0-D3(BJ)": 2.3, "r²SCAN-D4": 1.9}], "agreement": {"margin": 0.5, "all methods": {"on_each_member's_sign": {"agree": 2, "disagree": 0}, "on_each_pair's_order": {"agree": 1, "disagree": 0}}, "PBE0-D3(BJ) against ωB97M-V": {"on_each_member's_sign": {"agree": 2, "disagree": 0}, "on_each_pair's_order": {"agree": 1, "disagree": 0}, "mean_difference": -0.65, "mean_absolute_difference_as_percent_of_the_mean_size": 16.9, "mean_absolute_difference_in_changes_between_members_as_percent_of_their_mean_size": 33.3}, "r²SCAN-D4 against ωB97M-V": {"on_each_member's_sign": {"agree": 2, "disagree": 0}, "on_each_pair's_order": {"agree": 1, "disagree": 0}, "mean_difference": -0.9, "mean_absolute_difference_as_percent_of_the_mean_size": 23.4, "mean_absolute_difference_in_changes_between_members_as_percent_of_their_mean_size": 22.2}}}, {"quantity": "log₁₀ K of binding, with no outer waters", "methods_and_checks": ["Single points in def2-TZVPD and SMD water, with any CCSD(T) in a local approximation (DLPNO) and near its basis limit, on B3LYP-D4's structures and vibrations of the lowest forms that a learned potential proposed, at 25 °C. Each species' form was chosen by ωB97M-V, allowing for outer waters, and so needn't be its lowest without them, or in another method. Against 553 binding constants that were measured, or follow from measured constants, ωB97M-V's values with no outer waters were 9.3 powers of ten off on average (185% of their mean size), with a mean error of +9.3. The other methods' average misses were: PBE0-D3(BJ) 10.0, r²SCAN-D4 10.1, LC-ωPBE-D3(BJ) 10.4, CCSD(T) 9.1 (on 188). Between like-charged cases that differ only in the ion or the ligand, the 2741 changes were off by 121% of their measured mean size, and 93% of the 1754 of a power of ten or more had the right sign. Within one oxidation state, the 2708 changes were off by 120% of their measured mean size, and 93% of the 1736 of a power of ten or more had the right sign. The check of ωB97M-V, whose marks were 2 powers of ten, 50% and 85%, was missed.", "The local approximation can err more for a metal's oxo ions than for other species. On seven such reactions it was within 0.04 eV of canonical CCSD(T) for four, and off by 1.0, 2.2 and 2.3 powers of ten for the rest, the last being for HMnO₄'s pKa with no outer waters, which it puts at −2.0 against the canonical −4.3 (about 50% off)."], "members": [{"member": "n = 6", "note": "[NbF₅(H₂O)₂] + F⁻ ⇌ [NbF₆]⁻ + 2 H₂O.", "ωB97M-V": 26.6, "PBE0-D3(BJ)": 27.7, "r²SCAN-D4": 27.1, "LC-ωPBE-D3(BJ)": 27.4, "CCSD(T)": 28.2}, {"member": "n = 7", "note": "[NbF₆]⁻ + F⁻ ⇌ [NbF₇]²⁻.", "ωB97M-V": 7.7, "PBE0-D3(BJ)": 6.6, "r²SCAN-D4": 9.0, "LC-ωPBE-D3(BJ)": 5.4, "CCSD(T)": 7.8}], "agreement": {"margin": 0.5, "all methods": {"on_each_member's_sign": {"agree": 2, "disagree": 0}, "on_each_pair's_order": {"agree": 1, "disagree": 0}}, "PBE0-D3(BJ) against ωB97M-V": {"on_each_member's_sign": {"agree": 2, "disagree": 0}, "on_each_pair's_order": {"agree": 1, "disagree": 0}, "mean_difference": 0.0, "mean_absolute_difference_as_percent_of_the_mean_size": 6.4, "mean_absolute_difference_in_changes_between_members_as_percent_of_their_mean_size": 11.6}, "r²SCAN-D4 against ωB97M-V": {"on_each_member's_sign": {"agree": 2, "disagree": 0}, "on_each_pair's_order": {"agree": 1, "disagree": 0}, "mean_difference": 0.9, "mean_absolute_difference_as_percent_of_the_mean_size": 5.2, "mean_absolute_difference_in_changes_between_members_as_percent_of_their_mean_size": 4.2}, "LC-ωPBE-D3(BJ) against ωB97M-V": {"on_each_member's_sign": {"agree": 2, "disagree": 0}, "on_each_pair's_order": {"agree": 1, "disagree": 0}, "mean_difference": -0.75, "mean_absolute_difference_as_percent_of_the_mean_size": 9.0, "mean_absolute_difference_in_changes_between_members_as_percent_of_their_mean_size": 16.4}, "CCSD(T) against ωB97M-V": {"on_each_member's_sign": {"agree": 2, "disagree": 0}, "on_each_pair's_order": {"agree": 1, "disagree": 0}, "mean_difference": 0.85, "mean_absolute_difference_as_percent_of_the_mean_size": 5.0, "mean_absolute_difference_in_changes_between_members_as_percent_of_their_mean_size": 7.9}}}, {"quantity": "the product's shortest bond from the centre to that ligand, in Å", "methods_and_checks": ["B3LYP-D4 in C-PCM water, with no outer waters. Each species' form was chosen by ωB97M-V, allowing for outer waters, and so needn't be its lowest without them, or in another method."], "members": [{"member": "n = 6", "note": "In [NbF₆]⁻.", "B3LYP-D4": 1.914}, {"member": "n = 7", "note": "In [NbF₇]²⁻.", "B3LYP-D4": 1.966}]}]}